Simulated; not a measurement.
{"formula": "HfZr4Cu", "space_group": "P4/mmm", "property": "Bader charges", "method": {"name": "r²SCAN, with Bader's analysis of the density", "program": "our DFT code", "known_error": "In our tests on over 100 crystals, our DFT code's and VASP's mean charges of an element differed by 0.01 e in the median, and by about 0.3 e at most, in perchlorates, where our DFT code's match a calculation with all the electrons."}, "notes": ["Sites are numbered by element in the order of the structure's list, and are given only where an element's atoms differ by 0.05 e or more.", "A Bader charge is not an oxidation state: in a salt it's usually smaller, and in an alloy it also counts how the atoms share the space.", "Our own script averages the atoms' charges, and gives any maximum of the density on a bond between two like atoms of a non-metal or metalloid to those atoms.", "Electrons between the atoms, as in an electride, count as an atom's unless the density has a maximum there.", "The values leave out spin–orbit coupling."], "structure": {"cell": {"a": 3.194, "c": 12.43}, "sites": [["Hf", "1a", 0, 0, 0], ["Zr", "2g", 0, 0, 0.361], ["Zr", "2h", 0.5, 0.5, 0.1805], ["Cu", "1d", 0.5, 0.5, 0.5]], "relaxed_in": "r²SCAN", "starting_structure": "a calculated one from the Alexandria database"}, "values": {"mean_charges_e": {"Hf": -0.35, "Zr": 0.41, "Cu": -1.28}, "charges_of_unlike_sites_e": {"Zr1": 0.51, "Zr2": 0.3}, "mean_basin_volumes_Å3": {"Hf": 25.1, "Zr": 20.5, "Cu": 19.7}}, "ground_state": {"method": "r²SCAN", "program": "our DFT code", "energy_above_hull_meV_per_atom": 61, "magnetic_order": "none"}, "run_times": {"this_property": ["Our DFT code, r²SCAN single point with Bader charges (6 atoms, 676 k-points): 20 s on 4 vCPUs (AMD EPYC)."]}}